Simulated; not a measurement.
{"formula": "C9H8ClN9O6", "space_group": "P-1", "property": "refractive index and optical absorption", "method": {"name": "r²SCAN+rVV10 by independent particles, moved to HSE06's gap, without excitons, local fields, phonons or spin–orbit coupling", "program": "dft", "known_error": "In our tests on three crystals of molecules or rare-gas atoms the refractive index was 6 to 9% too high, partly because their relaxed cells are denser than the measured ones."}, "notes": ["Local fields, which are strong in a molecule or a molecular ion, would lower the index most along its bonds, and can halve the birefringence, though they hardly changed a carbonate's.", "The onsets rest on HSE06's gap, which is too narrow in such crystals, and leave out excitons, which lower a real edge and so take back much of that error, or reverse it. In our two tests, that gap lay 0.3 and 0.4 eV above the measured edge of absorption.", "Coordinates of k are in the reciprocal axes of the conventional cell."], "caution": "The crystal's structure or ground state is in some doubt; see the notes after the results.", "values": {"refractive_index_at_long_wavelengths": 1.91, "electronic_permittivity": 3.66, "refractive_index_at_589_nm": 2.11, "refractive_index_at_589_nm_by_polarisation": {"at 39° from c": 1.69, "at 52° from c": 1.99, "at 38° from b": 2.56}, "birefringence_at_long_wavelengths": 0.538, "birefringence_at_589_nm": 0.872, "abbe_number": null, "onset_of_direct_absorption_at_1_per_μm_eV": 2.55, "onset_above_band_gap_eV": 0.01, "onset_of_direct_absorption_at_10_per_μm_eV": 2.57, "direct_absorption_at_589_nm_per_μm": 0, "efficiency_of_an_ideal_solar_cell_0.5_μm_thick_by_direct_absorption_percent": 11.5}, "structure": {"cell": {"a": 7.589, "b": 9.259, "c": 10.13, "alpha": 79.21, "beta": 79.77, "gamma": 88.58}, "sites": [["C", "2i", 0.0489, 0.1573, 0.2156], ["C", "2i", 0.0427, 0.4096, 0.2728], ["C", "2i", 0.0741, 0.5592, 0.2373], ["C", "2i", 0.1006, 0.3115, 0.1845], ["C", "2i", 0.1775, 0.613, 0.1113], ["C", "2i", 0.2077, 0.3745, 0.0604], ["C", "2i", 0.2514, 0.5223, 0.0219], ["C", "2i", 0.3418, 0.0414, 0.6711], ["C", "2i", 0.4005, 0.845, 0.3809], ["H", "2i", 0.0227, 0.631, 0.3076], ["H", "2i", 0.0805, 0.0983, 0.7208], ["H", "2i", 0.1433, 0.0753, 0.1835], ["H", "2i", 0.3356, 0.5649, 0.924], ["H", "2i", 0.306, 0.7548, 0.406], ["H", "2i", 0.3352, 0.3483, 0.5269], ["H", "2i", 0.3784, 0.3788, 0.6724], ["H", "2i", 0.4682, 0.83, 0.6833], ["O", "2i", 0.0214, 0.2446, 0.4769], ["O", "2i", 0.1551, 0.568, 0.5321], ["O", "2i", 0.1708, 0.1895, 0.9427], ["O", "2i", 0.1646, 0.8447, 0.1629], ["O", "2i", 0.2943, 0.8197, 0.9601], ["O", "2i", 0.4272, 0.3035, 0.8988], ["N", "2i", 0.0383, 0.644, 0.5842], ["N", "2i", 0.1134, 0.873, 0.7258], ["N", "2i", 0.165, 0.0147, 0.6996], ["N", "2i", 0.2147, 0.7705, 0.0745], ["N", "2i", 0.2741, 0.2811, 0.9605], ["N", "2i", 0.3189, 0.3054, 0.6296], ["N", "2i", 0.3628, 0.9842, 0.3655], ["N", "2i", 0.4179, 0.1762, 0.6407], ["N", "2i", 0.4743, 0.9452, 0.6667], ["Cl", "2i", 0.4927, 0.3872, 0.3089]], "relaxed_in": "r²SCAN+rVV10", "starting_structure": "a measured one from the Crystallography Open Database"}, "ground_state": {"method": "r²SCAN+rVV10", "program": "dft", "energy_above_hull_meV_per_atom": 557, "magnetic_order": "none"}, "notes_on_the_results": {"notes": ["Every transition is moved up by 0.80 eV, which makes the least direct gap 2.55 eV, as in HSE06. That is also its band gap, to within 0.02 eV.", "The transition across r²SCAN+rVV10's least direct gap, at the zone-boundary point k = (0.5, 0.5, 0.5), is weak: its Kane energy 2|p|²/m is 0.53 eV, as a mean over polarisations. The first transition at that point whose mean Kane energy is 1 eV or more lies 1.88 eV higher. But absorption is strong just above that gap, so the transition across the least direct gap doesn't describe the edge.", "Some polarisation reaches 1 per μm at 2.55 eV, and at 2.88 eV all of them do, a spread of 0.34 eV. The first polarisation lies at 32° from b and the last at 32° from a, 89° apart.", "Up to 10 eV, the mean ε₂, smoothed by 0.1 eV, has 5 peaks, of which the lowest in energy and the most prominent are 3.8 at 2.7 eV, 3.6 at 4.5 eV, 3.0 at 5.4 eV and 1.7 at 9.6 eV.", "The mean index rises by 0.7167 from 656 to 486 nm, for an Abbe number of 1.6, which doesn't count, since the crystal absorbs at or near those wavelengths.", "Sunlight (AM1.5G) offers 5.8 mA/cm² above the band gap of 2.54 eV, of which a film 500 nm thick on a mirror, with no reflection at its front, absorbs 5.6. With only the radiative loss of a perfect absorber with that gap, a film's efficiency would be 11.5%.", "The remaining notes are on the crystal's structure and ground state.", "In our tests on crystals of molecules, so narrow a gap in r²SCAN+rVV10 was typically 25 to 40% narrower than HSE06's, which may itself be too narrow."]}, "run_times": {"this_property": ["HSE06 single point with band energies (66 atoms, 18 k-points, bands at 7 k-points): 78 s on 32 vCPUs (Intel Xeon).", "r²SCAN+rVV10 single point with independent-particle optics (66 atoms, 30 k-points, 296 bands, k·p interpolation between the k-points): 2.6 min on 16 vCPUs (Intel Xeon).", "r²SCAN+rVV10 single point with independent-particle optics (66 atoms, 30 k-points, 1 k-point for the optics, 86 empty bands): 96 s on 16 vCPUs (Intel Xeon).", "Together these used 1.8 vCPU-hours."]}}